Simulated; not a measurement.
{"defect": "a vacancy of O", "place": "9.7 Å from the electrode's outer plane at interface 1, in the monoclinic HfO₂", "stack": "monoclinic HfO₂(010) between Pt(111) electrodes", "series": ["A vacancy of O (3-fold in the interior), in a stack of monoclinic HfO₂(010) between Pt(111) electrodes, by its depth"], "model": "The clean cell has 248 atoms and an area of 107 Å², with sides of 11.0 and 10.2 Å. It repeats the electrode and the oxide with no vacuum, so it's a shorted capacitor with two interfaces, whose outer planes of metal are 21.2 Å apart. The electrode is 5 atomic planes of fcc Pt(111). It's strained by +2.0% and −2.7% in the plane, to fit the oxide, which has r²SCAN's lattice. The oxide has its exact formula, with no further oxygen for the electrode. From interface 1 to 2, its planes of 8 cations have 8, 16, 16, 16, 16, 16, 16 and 8 O atoms before, between and after them. The learned potential PET-MAD annealed its faces from 2200 K, with springs that kept the electrode whole and the layers from mixing. r²SCAN took the lowest of 3 such stacks, tried 28 local disturbances on it (none of the last round lowered it by over 0.06 eV), and relaxed its atoms and period. It is one model, and a real interface has many structures.", "method": "Plane-wave PAW DFT, with waves that fade out about a cutoff of 510 eV and end at 561, a shifted 2×2×1 k-mesh and 0.2 eV of Gaussian smearing, extrapolated to none. The meta-GGA r²SCAN and the screened hybrid HSE06 each relaxed all the atoms, and the meta-GGA LAK is a single point on r²SCAN's structures. Each functional's last run had a search for lower electronic states, and a free spin unless a note says otherwise. A hybrid gives the oxide the widest gap of these, and is the least suited to the metal. The learned potential PET-MAD relaxed 9 starts at this site. r²SCAN relaxed 1 of the resulting forms and the unrelaxed site, and then the lowest with its ions moved as for a higher and a lower charge. HSE06 began from r²SCAN's lowest, from any near rival of another charge, from the unrelaxed site, and with those moves if a level lay near the Fermi level. Before r²SCAN's lowest form was chosen, another learned potential relaxed 64 distortions of the best so far, which gave no new form to try. The lattice is the clean stack's. Every formation energy includes r²SCAN's step to a 4×4×1 mesh, which is +0.03 eV. The oxide's band edges are its bulk's in the same functional, lined up by the potential at its inner atoms. The cell is neutral, so any charge on the defect comes from the electrodes, whose Fermi level sets it. Every value is for this cell's 9.4 × 10¹³ defects per cm², with no correction to a lone defect. Inside the oxide that density favours smaller charges, lowers a positive defect's levels and raises a negative one's. No value has vibrations or temperature.", "known_errors": "Against 10 measured barriers for electrons, in stacks with stoichiometric interfaces, HSE06 was 1.34 eV off on average (42% of their size), mostly too low. That failed our check, as it did no better between like cases than predicting no change. Against 8 measured barriers for electrons, in stacks with oxidised interfaces, HSE06 was 0.80 eV off on average (25% of their size), mostly too low. That failed our check, as it did no better between like cases than predicting no change. A defect's shift of the barrier had the measured sign in 9 of 9 cases in HSE06, as a median over sites, though 7 of those medians were under 0.1 eV. No formation energy or size of a shift was checked. Where this model's barriers differ from a real gate's, a defect inside the oxide can take another charge there, and its energy differs by about its charge times that. In r²SCAN, doubling the cell's area (at one k-point) lowered the formation energies of charged defects inside the oxide by 0.07 to 0.21 eV in HfO₂ (four cases, averaging 3.5% of their mean size) and by 0.4 to 0.5 eV in SiO₂ (three, 23%). It moved two in amorphous Al₂O₃ by −0.1 and +0.7 eV, the second of which had rebuilt the small cell's glass, and two at an interface by up to 0.06 eV. A harder search, from other random starts, agreed within 0.02 eV in 22 of 23 sampled cases, and lowered one O vacancy in a glass by 1.4 eV (23%). Both used only PET-MAD. Further starts from another learned potential lowered 5 of 50 cases by over 0.1 eV, by a median of 0.4 eV (19%) and up to 4.8, and the method says whether this case had those. No search annealed, so a lower form can still be missed, above all in a glass.", "notes": ["In HSE06 and r²SCAN the bonding also changed over 5 Å from the defect (Hf234–O241 and O218–Hf234), which is particular to this model, and the bands' shifts include that dipole. Atoms there moved by up to 0.8 Å, so in another cell the energy could differ by half an eV or more.", "By a continuum model that is good to about a factor of two, with a charge of +2 its periodic copies raise the formation energy by roughly 0.3 eV, against a lone defect's between the same electrodes.", "With a free spin HSE06 makes a false magnet of this electrode (0.34 μB on its average atom), which its values here include.", "With a free spin LAK makes a false magnet of this electrode (0.29 μB on its average atom), which its values here include.", "In HSE06 and LAK the spins of far atoms differ from the clean stack's, which adds noise to that energy."], "conventions": "A formation energy exchanges atoms with O₂ molecules. Edges and peaks count from the Fermi level, and the near atoms' places from the defect, with z rising through the oxide from interface 1 to 2. The barrier runs from the Fermi level to the oxide's conduction edge, and HSE06's is for its own relaxed stack. The bands' shift fades towards a far electrode because the two are shorted. A peak is one in the density of Kohn–Sham states on the oxide's atoms near the defect, between −5 and +2.8 eV, and isn't a charge transition level. An orbital of both spins that lay wholly on those atoms would count as two states. The defect's charge state counts from the clean site, and is inferred from the count of electrons, the spin and the electrode's gain of Bader electrons, where those agree. Other charge states are given if they were found within 0.7 eV in r²SCAN, or 0.35 in HSE06. The electrode's gain is a tenth to four fifths of the charge, since the oxide's polarisation offsets part of it, and its outer layer can take part. The energy of moving this site's O atom elsewhere is the vacancy's formation energy plus that of the O in its new place, in a separate cell with r²SCAN's structure, so the two don't interact. A negative scavenging energy means that the electrode's interior would take it. An O that is added at the interface often takes another's site and pushes that one along it or into the oxide, so its energy depends on this model's structure.", "the_site_in_the_clean_stack_in_r²SCAN": [{"atom": "O158", "bonds_angstrom": ["Hf 2.04", "Hf 2.05", "Hf 2.15"], "bader_charge": -1.34}], "formation_energy_eV": {"HSE06": 5.43, "LAK": 5.75, "r²SCAN": 5.74}, "inferred_charge_state": {"HSE06": "+2", "LAK": "+2", "r²SCAN": "+2"}, "other_charge_states_found_eV_higher": {"HSE06": {"+1": 0.33}, "LAK": {"+1": 0.22}, "r²SCAN": {"+1": 0.3}}, "scavenging_energies_eV": {"between the electrode's inner atoms": {"HSE06": 6.6, "LAK": 7.01, "r²SCAN": 6.83}}, "moving_its_O_to_the_nearer_interface_eV": {"HSE06": 3.23, "LAK": 3.46, "r²SCAN": 3.21}, "electron_barrier_of_the_clean_interface_eV": {"HSE06": 2.62, "LAK": 2.37, "r²SCAN": 2.26}, "agreement_of_the_functionals": {"formation_energy": "the same sign in all, with a spread of 0.32 eV, or 6% of its mean size"}, "relaxed_structure": {"HSE06": {"bonds_angstrom": {"Hf142": {"O134": 2.02, "O127": 2.03, "O130": 2.09, "O146": 2.09, "O151": 2.13, "O155": 2.15}, "Hf165": {"O177": 2.02, "O182": 2.03, "O171": 2.09, "O153": 2.09, "O173": 2.1, "O149": 2.19}, "Hf164": {"O176": 2.01, "O147": 2.02, "O171": 2.03, "O151": 2.06, "O156": 2.21, "O178": 2.25}}, "distances_across_the_vacancy_angstrom": {"Hf165–Hf164": {"now": 3.63, "clean": 3.31}, "Hf142–Hf164": {"now": 3.8, "clean": 3.43}, "Hf142–Hf165": {"now": 4.39, "clean": 3.91}}, "new_bonds_between_host_atoms_angstrom": {"Hf234–O241": 2.7}, "broken_bonds_angstrom": {"O218–Hf234": 3.11}, "largest_move_of_a_host_atom_angstrom": {"within 5 Å": 0.43, "beyond": 0.73}, "near_atoms_angstrom": {"O151": [-1.31, -1.62, -0.39], "Hf165": [0.91, 1.72, 1.21], "Hf142": [0.38, -1.54, -1.68], "Hf164": [-2.18, -0.14, 0.76], "O171": [-1.09, 1.31, 1.67], "O146": [2.18, -1.12, -0.7], "O147": [-2.35, 1.16, -0.78], "O182": [1.14, 0.16, 2.49], "O134": [1.07, 0.14, -2.54], "O153": [2.3, 1.71, -0.35], "O149": [-0.01, 2.92, -0.38], "O178": [-1.23, -1.53, 2.25], "O155": [0.78, -3.23, -0.41], "Hf167": [-0.75, -3.34, 1.13], "O130": [-1.26, -1.63, -2.99], "Hf139": [-1.56, 2.68, -1.91], "O175": [1.12, -2.76, 2.12], "O156": [-3.96, -0.75, -0.39], "O177": [0.37, 3.34, 2.3], "O173": [2.73, 2.13, 2.17], "O176": [-3.63, -0.36, 2.14], "O127": [1.14, -2.81, -3.06]}}, "r²SCAN": {"bonds_angstrom": {"Hf142": {"O134": 2.02, "O127": 2.02, "O130": 2.09, "O146": 2.1, "O151": 2.13, "O155": 2.15}, "Hf165": {"O177": 2.03, "O182": 2.03, "O153": 2.09, "O171": 2.1, "O173": 2.11, "O149": 2.18}, "Hf164": {"O176": 2.01, "O147": 2.02, "O171": 2.03, "O151": 2.07, "O156": 2.21, "O178": 2.23}}, "distances_across_the_vacancy_angstrom": {"Hf165–Hf164": {"now": 3.63, "clean": 3.32}, "Hf142–Hf164": {"now": 3.79, "clean": 3.43}, "Hf142–Hf165": {"now": 4.38, "clean": 3.91}}, "new_bonds_between_host_atoms_angstrom": {"Hf234–O241": 2.64}, "broken_bonds_angstrom": {"O218–Hf234": 3.14}, "largest_move_of_a_host_atom_angstrom": {"within 5 Å": 0.4, "beyond": 0.78}}}, "other_minima_without_the_electronic_search": {"HSE06": [{"eV_higher": 0.33, "spin_in_the_oxide_muB": 1.0}], "r²SCAN": [{"eV_higher": 0.3, "spin_in_the_oxide_muB": 1.0}]}, "electrons": {"HSE06": {"oxide_edges_nearest_the_defect_in_the_clean_stack_eV": {"valence": -3.14, "conduction": 2.54}, "those_edges_as_the_layer_of_defects_shifts_them_eV": {"valence": -3.72, "conduction": 1.96}, "peaks_that_it_adds_in_that_gap": [{"eV": 1.43, "state": "empty", "states_on_the_near_atoms": 1.7, "mostly_on": ["Hf165", "Hf164", "O151", "Hf142"]}], "bader_electrons_gained_by_the_electrode": 0.83, "bader_charges": {"Hf142": 2.73, "Hf165": 2.71, "Hf164": 2.73}, "their_changes_from_the_clean_stack": {"Hf142": -0.04, "Hf165": -0.06, "Hf164": -0.04}, "spin_on_the_near_atoms_muB": 0.0, "shift_of_the_oxide's_bands_eV_by_distance_from_that_interface": {"4 Å": -0.27, "7 Å": -0.52, "11 Å": -0.56, "14 Å": -0.37, "17 Å": -0.19}}, "LAK": {"oxide_edges_nearest_the_defect_in_the_clean_stack_eV": {"valence": -2.5, "conduction": 2.3}, "those_edges_as_the_layer_of_defects_shifts_them_eV": {"valence": -3.08, "conduction": 1.73}, "peaks_that_it_adds_in_that_gap": [{"eV": 0.95, "state": "empty", "states_on_the_near_atoms": 1.7, "mostly_on": ["Hf165", "Hf164", "Hf142", "O151"]}], "bader_electrons_gained_by_the_electrode": 0.85, "bader_charges": {"Hf142": 2.73, "Hf165": 2.71, "Hf164": 2.74}, "their_changes_from_the_clean_stack": {"Hf142": -0.05, "Hf165": -0.07, "Hf164": -0.04}, "spin_on_the_near_atoms_muB": 0.0, "shift_of_the_oxide's_bands_eV_by_distance_from_that_interface": {"4 Å": -0.27, "7 Å": -0.52, "11 Å": -0.56, "14 Å": -0.37, "17 Å": -0.19}}, "r²SCAN": {"oxide_edges_nearest_the_defect_in_the_clean_stack_eV": {"valence": -2.39, "conduction": 2.19}, "those_edges_as_the_layer_of_defects_shifts_them_eV": {"valence": -2.96, "conduction": 1.63}, "peaks_that_it_adds_in_that_gap": [{"eV": 1.05, "state": "empty", "states_on_the_near_atoms": 1.7, "mostly_on": ["Hf165", "Hf164", "Hf142", "O151"]}], "bader_electrons_gained_by_the_electrode": 0.8, "bader_charges": {"Hf142": 2.68, "Hf165": 2.66, "Hf164": 2.69}, "their_changes_from_the_clean_stack": {"Hf142": -0.05, "Hf165": -0.07, "Hf164": -0.04}, "spin_on_the_near_atoms_muB": 0.0, "shift_of_the_oxide's_bands_eV_by_distance_from_that_interface": {"4 Å": -0.27, "7 Å": -0.51, "11 Å": -0.55, "14 Å": -0.37, "17 Å": -0.19}}}, "run_times": ["search of the defect's forms with the learned potential PET-MAD, 3 runs (247 to 249 atoms): 129 to 325 s each on 16 vCPUs (AMD EPYC).", "relaxation with r²SCAN, 12 runs (248 to 249 atoms): 144 to 555 s each on 16 vCPUs (AMD EPYC, Intel Xeon).", "single point with r²SCAN, 9 runs (247 to 249 atoms): 288 to 1,119 s each on 32 vCPUs (AMD EPYC).", "relaxation with r²SCAN (247 atoms): 62 s on one H200.", "relaxation with r²SCAN, 3 runs (247 atoms): 605 to 998 s each on 32 vCPUs (AMD EPYC).", "relaxations with a learned potential, and not DFT, 3 runs (247 to 249 atoms): 12 to 13 s each on one shared H100.", "single point with HSE06, 6 runs (247 to 249 atoms): 97 to 614 s each on one H200.", "relaxation with HSE06, 5 runs (247 to 248 atoms): 122 to 308 s each on one H200.", "single point with HSE06 (247 atoms): 337 s on one H100.", "relaxation with HSE06 (248 atoms): 151 s on one H100.", "single point with LAK, 3 runs (247 to 248 atoms): 1,307 to 2,996 s each on 32 vCPUs (AMD EPYC).", "survey of an interstitial's places with the learned potential PET-MAD, 2 runs (249 atoms): 118 to 152 s each on 16 vCPUs (AMD EPYC).", "single point with LAK, 3 runs (248 to 249 atoms): 588 to 831 s each on 16 vCPUs (AMD EPYC).", "single point with PBEsol, 3 runs (248 to 249 atoms): 451 to 651 s each on 32 vCPUs (AMD EPYC)."]}